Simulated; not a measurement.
{"material": "amorphous SiO₂/largely crystalline HfO₂ with an oxide layer of 75% Al and 25% V", "family": "dipole layers between amorphous silica and largely crystalline hafnia", "design": {"dopant": "V", "codopant": "Al", "share": 75}, "added_cations_1e14_per_cm2": {"Al": 5.44, "V": 1.81}, "method": "Learned potentials made this structure. NEP89 quenched the two films, and PET-MAD relaxed them, and then, with every mass set to 25 u, melted the middle of the stack at 5000 K, held it at 3200 K for 4.5 ps, cooled it to 1400 K in 9 ps and then to 100 K, and relaxed it. r²SCAN at 500 eV (PAW, Γ point, dipole correction) then relaxed it for up to 12 steps, towards 0.12 eV/Å. Atoms tagged 0 stayed where the potentials put them, and those tagged 2 moved as one body. The undoped stacks' and crystalline oxides' values were calculated beforehand in the DFT code, with the same PAW files. A threshold shift is the vacuum step of a blank, which is the same stack with a layer of HfO₂, less this stack's.", "check_against_measurements": "This method missed its check: for six elements, differences between mean shifts were 0.32 V off, where 0.25 was allowed and predicting no change gives 0.44. That supports a large change's direction, and not its size. The other quantities are unchecked. Measured with Al alone, in other stacks: +40 mV for each 10¹⁴/cm² (Suarez-Segovia et al., IEEE Electron Device Letters), and +0.12 V for 0.56 nm of its oxide (Zheng et al., IEEE Transactions on Electron Devices, 2022). No measured shift was compared for V.", "limits": "There is no silicon channel, gate metal or fixed charge, and the layer was put at the interface by hand. The potentials have no explicit long-range electrostatics. PET-MAD's energies favour large dipoles more than r²SCAN's do, so it probably exaggerates differences between layers. The slab's free faces can set its gap. The melt's height is fixed by an assumed volume for each oxide, which the added thickness mostly repeats.", "note": "This is one small glass. Its step scatters from glass to glass by 0.6 to 1.2 V, depending on the layer, so only the mean of many is a prediction. A state's shares are as the DFT code divides it among the atoms, and another division would give other shares.", "zero_of_the_shifts": "The blank only adds HfO₂ to HfO₂, which should shift nothing, yet its vacuum step lies 0.26 ± 0.05 V from that of the stack with no layer, for an unknown cause. So the zero of these shifts is unsure by about that much, and those from the blank were mostly more negative than the measured ones.", "threshold_shift_of_all_cells_V": {"mean": 0.284, "standard_error": 0.077, "cells": 127, "mean_from_the_stack_with_no_layer": 0.555}, "r2SCAN": {"vacuum_step_hafnia_less_silica_eV": -2.518, "slab_gap_eV": 2.377, "highest_filled_state_shares": {"O": 0.95, "Si": 0.02, "Hf": 0.0, "V": 0.0, "Al": 0.02}, "lowest_empty_state_shares": {"O": 0.28, "Si": 0.0, "Hf": 0.02, "V": 0.69, "Al": 0.01}, "threshold_shift_V": 0.742, "largest_force_left_eV_per_angstrom": 0.226, "dopants": {"Al": {"effective_coordination_number": 4.22, "oxygen_bond_angstrom": 1.792, "share_of_its_oxygens_on_Si": 0.48, "share_of_its_oxygens_on_Hf": 0.43}, "V": {"effective_coordination_number": 3.65, "oxygen_bond_angstrom": 1.706, "share_of_its_oxygens_on_Si": 0.12, "share_of_its_oxygens_on_Hf": 0.5}}, "Si_O_Si_bridges": 41, "oxygens_on_one_Si": 15, "O_O_bonds": 0}, "structure_from_the_learned_potentials": {"cell_angstrom": [10.5, 10.5, 29.0], "elements": "O O Si O Si Si Si O O O O Si O O O O O O O Si O Si O Si O Si Si O O Si O Si O O O O O Si O O Si O Si Si O O Si O O O O Si Si O O O Si O Si O O O O O O O O Si O Si Si O O O O O Hf O O Hf Hf Hf O O Hf O O O O O Hf O O Hf Hf Hf Hf O O O O O Hf O Hf O O O Hf O O O O O O O Hf Hf Hf Hf Hf O Hf Hf O O O O O O Hf O O Hf O O O Hf O O Hf O O O O O V O O O Al Al Al O V O O Al Al O O O O O O Al", "tags": "1010111001001001011010101001001001000011101110100000010011100111011000101121211111112112222112121211112112212112222211111121211111112111122111111111111111111111111111", "positions_angstrom": [[3.578, 1.403, 9.956], [4.858, 1.587, 7.544], [5.021, 6.906, 9.429], [4.294, 5.002, 6.623], [8.973, 2.543, 13.129], [3.097, 2.287, 11.257], [4.546, 9.18, 14.242], [9.667, 4.363, 6.027], [8.791, 8.791, 8.17], [8.527, 1.301, 12.191], [9.619, 6.216, 7.69], [8.195, 3.984, 6.648], [4.281, 5.953, 10.471], [8.882, 0.385, 5.076], [7.023, 5.058, 6.292], [9.535, 3.308, 10.397], [2.601, 3.229, 5.811], [0.92, 8.021, 15.309], [7.212, 2.161, 10.05], [2.325, 1.642, 5.912], [0.605, 5.232, 11.181], [7.65, 1.052, 5.922], [3.819, 0.03, 14.913], [9.894, 7.629, 8.427], [8.704, 7.305, 14.905], [5.708, 5.776, 6.879], [1.197, 8.036, 6.151], [7.193, 8.321, 12.629], [0.794, 8.129, 7.748], [0.125, 5.529, 6.596], [5.746, 8.034, 10.346], [8.999, 10.402, 8.176], [2.305, 1.253, 7.515], [7.725, 8.358, 17.36], [0.942, 1.291, 5.169], [7.701, 0.554, 7.474], [5.988, 5.991, 8.467], [3.509, 1.893, 8.422], [6.65, 10.346, 11.042], [0.565, 7.427, 12.503], [4.267, 5.084, 11.796], [0.524, 9.231, 5.298], [6.108, 8.948, 11.653], [6.527, 9.145, 16.593], [9.142, 4.484, 16.512], [8.339, 3.732, 8.244], [0.339, 3.643, 11.274], [3.242, 3.494, 8.431], [4.696, 9.592, 6.988], [5.389, 7.23, 6.218], [7.774, 2.646, 5.869], [4.857, 0.524, 6.286], [4.173, 8.086, 6.895], [7.232, 4.694, 10.534], [3.883, 7.493, 8.389], [3.593, 0.827, 5.303], [8.033, 3.538, 9.799], [4.778, 9.201, 12.643], [10.158, 6.529, 11.429], [1.544, 5.079, 7.256], [6.196, 0.616, 5.388], [9.243, 1.956, 14.658], [1.637, 2.848, 10.807], [10.02, 7.365, 10.032], [0.556, 6.672, 5.53], [9.016, 0.313, 9.748], [10.454, 3.123, 12.782], [10.387, 0.167, 5.656], [2.803, 8.039, 6.035], [2.924, 4.26, 7.026], [7.858, 0.874, 10.767], [10.269, 0.291, 7.266], [5.072, 2.767, 20.555], [8.601, 1.069, 21.169], [6.144, 4.486, 22.101], [9.66, 2.957, 19.208], [1.87, 6.232, 23.077], [1.072, 0.31, 15.748], [7.11, 4.396, 18.111], [1.84, 6.326, 19.21], [8.801, 8.159, 19.009], [10.04, 6.434, 15.944], [4.01, 0.942, 19.054], [8.538, 8.104, 21.149], [9.555, 0.984, 22.855], [5.075, 9.635, 20.514], [7.007, 2.339, 16.43], [6.143, 0.986, 22.108], [8.341, 2.734, 23.202], [3.199, 7.984, 23.039], [7.032, 6.238, 21.482], [2.409, 2.7, 15.329], [1.554, 9.764, 13.424], [1.87, 9.73, 23.081], [4.164, 7.891, 21.28], [7.033, 2.735, 21.483], [1.177, 3.033, 19.616], [8.339, 6.228, 23.198], [7.682, 9.864, 19.568], [4.986, 2.757, 14.335], [0.712, 1.016, 19.73], [3.232, 8.008, 19.413], [9.556, 4.484, 22.842], [5.954, 8.726, 14.966], [5.625, 1.952, 18.23], [3.195, 0.982, 23.028], [0.118, 2.726, 22.139], [7.69, 10.05, 15.541], [7.033, 9.736, 21.486], [8.476, 4.427, 21.067], [4.628, 3.394, 17.409], [8.338, 9.73, 23.208], [0.117, 6.231, 22.142], [0.117, 9.73, 22.15], [6.142, 7.986, 22.109], [0.83, 4.479, 23.915], [4.095, 4.492, 21.144], [4.139, 0.988, 21.199], [9.101, 0.972, 19.131], [9.012, 4.883, 19.022], [2.439, 6.322, 14.422], [0.443, 4.962, 19.778], [9.555, 7.984, 22.851], [1.37, 9.619, 19.311], [3.197, 4.486, 23.027], [2.667, 6.235, 21.222], [1.364, 2.966, 17.605], [2.589, 9.867, 21.142], [7.769, 6.389, 19.609], [7.208, 2.082, 19.415], [2.933, 4.132, 16.876], [5.096, 6.206, 20.631], [0.829, 0.984, 23.924], [0.53, 2.068, 15.908], [9.402, 1.406, 17.12], [0.83, 5.32, 14.912], [6.578, 5.002, 15.455], [1.869, 2.731, 23.075], [0.828, 7.978, 23.922], [0.59, 7.859, 19.76], [4.334, 9.438, 18.415], [2.929, 4.433, 19.303], [5.897, 0.074, 17.364], [2.6, 2.652, 21.181], [9.386, 9.561, 13.592], [8.802, 6.136, 12.154], [0.341, 8.746, 13.659], [7.866, 3.691, 13.204], [4.119, 3.546, 11.411], [3.077, 5.661, 12.726], [8.214, 1.15, 15.87], [5.257, 4.422, 14.426], [7.436, 5.07, 12.206], [9.774, 6.549, 17.945], [7.462, 4.061, 16.525], [5.258, 8.246, 17.261], [10.035, 9.716, 18.481], [2.229, 9.496, 15.655], [3.586, 1.777, 14.27], [3.829, 5.179, 15.265], [2.497, 9.539, 17.509], [3.049, 1.52, 12.642], [3.352, 8.18, 14.799], [5.639, 5.225, 12.79], [2.089, 5.978, 17.265], [7.875, 8.708, 14.188]]}, "structure_after_r2SCAN": {"cell_angstrom": [10.5, 10.5, 29.0], "elements": "O O Si O Si Si Si O O O O Si O O O O O O O Si O Si O Si O Si Si O O Si O Si O O O O O Si O O Si O Si Si O O Si O O O O Si Si O O O Si O Si O O O O O O O O Si O Si Si O O O O O Hf O O Hf Hf Hf O O Hf O O O O O Hf O O Hf Hf Hf Hf O O O O O Hf O Hf O O O Hf O O O O O O O Hf Hf Hf Hf Hf O Hf Hf O O O O O O Hf O O Hf O O O Hf O O Hf O O O O O V O O O Al Al Al O V O O Al Al O O O O O O Al", "tags": "1010111001001001011010101001001001000011101110100000010011100111011000101121211111112112222112121211112112212112222211111121211111112111122111111111111111111111111111", "positions_angstrom": [[3.65, 1.422, 9.954], [4.858, 1.587, 7.544], [5.016, 6.882, 9.423], [4.294, 5.002, 6.623], [9.046, 2.5, 13.102], [3.097, 2.226, 11.266], [4.884, 8.9, 14.245], [9.667, 4.363, 6.027], [8.791, 8.791, 8.17], [8.532, 1.273, 12.182], [9.619, 6.216, 7.69], [8.195, 3.984, 6.648], [4.312, 5.961, 10.534], [8.882, 0.385, 5.076], [7.023, 5.058, 6.292], [9.515, 3.242, 10.38], [2.601, 3.229, 5.811], [1.204, 7.684, 15.388], [7.193, 2.129, 10.035], [2.325, 1.642, 5.912], [0.677, 5.156, 11.005], [7.65, 1.052, 5.922], [4.171, -0.216, 14.829], [9.894, 7.629, 8.427], [9.263, 7.351, 14.473], [5.708, 5.776, 6.879], [1.197, 8.036, 6.151], [7.489, 8.324, 12.402], [0.794, 8.129, 7.748], [0.125, 5.529, 6.596], [5.838, 7.994, 10.266], [8.999, 10.402, 8.176], [2.305, 1.253, 7.515], [8.386, 7.862, 17.031], [0.942, 1.291, 5.169], [7.701, 0.554, 7.474], [5.988, 5.991, 8.467], [3.509, 1.893, 8.422], [6.645, 10.339, 11.012], [0.633, 7.335, 12.36], [4.258, 5.119, 11.884], [0.524, 9.231, 5.298], [6.257, 8.873, 11.555], [7.075, 8.746, 16.465], [9.255, 4.32, 16.553], [8.339, 3.732, 8.244], [0.357, 3.584, 11.19], [3.242, 3.494, 8.431], [4.696, 9.592, 6.988], [5.389, 7.23, 6.218], [7.774, 2.646, 5.869], [4.857, 0.524, 6.286], [4.173, 8.086, 6.895], [7.216, 4.645, 10.505], [3.883, 7.493, 8.389], [3.593, 0.827, 5.303], [8.018, 3.494, 9.773], [5.005, 8.935, 12.642], [10.214, 6.431, 11.327], [1.544, 5.079, 7.256], [6.196, 0.616, 5.388], [9.473, 1.844, 14.565], [1.609, 2.684, 10.791], [10.007, 7.349, 10.014], [0.556, 6.672, 5.53], [9.036, 0.314, 9.747], [10.48, 3.16, 12.725], [10.387, 0.167, 5.656], [2.803, 8.039, 6.035], [2.924, 4.26, 7.026], [7.863, 0.856, 10.749], [10.269, 0.291, 7.266], [5.522, 2.369, 20.311], [9.051, 0.629, 20.97], [6.602, 4.09, 21.885], [10.077, 2.581, 19.095], [2.327, 5.837, 22.862], [1.376, 0.071, 15.729], [7.334, 3.965, 18.198], [2.188, 5.981, 18.978], [9.363, 7.785, 18.851], [10.184, 6.262, 15.817], [4.41, 0.505, 18.877], [8.997, 7.707, 20.948], [10.012, 0.588, 22.64], [5.547, 9.231, 20.291], [7.324, 2.03, 16.349], [6.6, 0.59, 21.893], [8.798, 2.338, 22.987], [3.656, 7.588, 22.824], [7.49, 5.843, 21.267], [2.767, 2.384, 15.223], [1.913, 9.267, 13.663], [2.327, 9.334, 22.866], [4.611, 7.493, 21.06], [7.49, 2.339, 21.268], [1.585, 2.671, 19.468], [8.796, 5.832, 22.982], [8.166, 9.422, 19.337], [5.36, 2.39, 14.139], [1.166, 0.656, 19.564], [3.67, 7.606, 19.197], [10.014, 4.088, 22.627], [6.365, 8.477, 14.86], [6.054, 1.536, 18.124], [3.652, 0.586, 22.813], [0.575, 2.33, 21.924], [8.129, 9.784, 15.43], [7.49, 9.34, 21.27], [8.905, 4.048, 20.87], [5.049, 2.932, 17.242], [8.795, 9.334, 22.993], [0.574, 5.836, 21.926], [0.574, 9.334, 21.935], [6.599, 7.59, 21.894], [1.287, 4.083, 23.7], [4.534, 4.106, 20.918], [4.597, 0.579, 20.996], [9.563, 0.592, 18.934], [9.463, 4.5, 18.806], [2.729, 6.082, 14.769], [0.863, 4.588, 19.648], [10.012, 7.588, 22.636], [1.852, 9.3, 19.101], [3.654, 4.09, 22.812], [3.105, 5.841, 20.995], [1.685, 2.681, 17.455], [3.067, 9.464, 20.95], [8.271, 6.029, 19.384], [7.668, 1.613, 19.262], [3.373, 3.72, 16.792], [5.553, 5.809, 20.414], [1.287, 0.588, 23.709], [0.869, 1.835, 15.741], [9.749, 1.144, 16.978], [0.987, 5.089, 14.974], [6.733, 4.738, 15.5], [2.326, 2.335, 22.86], [1.286, 7.583, 23.707], [1.045, 7.563, 19.642], [4.788, 9.007, 18.188], [3.329, 4.062, 19.087], [6.392, -0.347, 17.259], [3.071, 2.276, 20.981], [9.756, 9.565, 13.382], [8.901, 5.966, 12.086], [0.473, 8.446, 13.664], [7.907, 3.634, 13.242], [3.964, 3.581, 11.554], [3.192, 5.779, 12.897], [8.554, 0.915, 15.746], [5.584, 4.061, 14.282], [7.491, 4.979, 12.156], [10.452, 6.18, 17.848], [7.595, 3.776, 16.564], [5.89, 7.799, 17.203], [10.529, 9.368, 18.256], [2.5, 9.235, 15.476], [3.911, 1.483, 14.127], [4.145, 4.717, 15.155], [2.933, 9.192, 17.318], [3.131, 1.34, 12.587], [3.768, 7.899, 14.923], [5.73, 5.107, 12.77], [2.683, 5.675, 17.055], [8.223, 8.687, 13.919]]}, "run_times": ["melt and quench of 2 cells with the learned potential PET-MAD, 64 runs (166 atoms): 2,394 to 5,449 s each on 4 vCPUs (AMD EPYC, Intel Xeon).", "r²SCAN relaxation, 128 runs (166 atoms): 111 to 646 s each on 16 vCPUs (AMD EPYC, Intel Xeon).", "HSE06 single point, 4 runs (166 atoms): 408 to 1,117 s each on 16 vCPUs (AMD EPYC, Intel Xeon)."]}